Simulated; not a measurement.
{"material": "amorphous SiO₂/largely crystalline HfO₂ with an oxide layer of 75% Lu and 25% Gd", "family": "dipole layers between amorphous silica and largely crystalline hafnia", "design": {"dopant": "Lu", "codopant": "Gd", "share": 25}, "added_cations_1e14_per_cm2": {"Gd": 1.81, "Lu": 5.44}, "method": "Learned potentials made this structure. NEP89 quenched the two films, and PET-MAD relaxed them, and then, with every mass set to 25 u, melted the middle of the stack at 5000 K, held it at 3200 K for 4.5 ps, cooled it to 1400 K in 9 ps and then to 100 K, and relaxed it. r²SCAN in VASP at 420 eV (PAW, Γ point, dipole correction) then relaxed it for up to 12 steps, towards 0.12 eV/Å. Atoms tagged 0 stayed where the potentials put them, and those tagged 2 moved as one body. A threshold shift is the vacuum step of a blank, which is the same stack with a layer of HfO₂, less this stack's. The learned potential is poor for open 4f shells, so it melted Y in place of Gd, and only the DFT relaxation tells the two apart. There Gd is trivalent, with its 4f electrons held in the core, so their levels are left out of the gap. Our DFT code has no PAW file of Eu, Gd or Yb with 4f in the core, so VASP calculated these cells. The undoped ones are our DFT code's.", "check_against_measurements": "This method missed its check: for six elements, differences between mean shifts were 0.32 V off, where 0.25 was allowed and predicting no change gives 0.44. That supports a large change's direction, and not its size. The other quantities are unchecked. Measured with Gd alone, in other stacks: about −0.35 V from a cap of unknown dose, though +0.11 V without the gate's silicon overlayer (Caraveo-Frescas et al., Applied Physics Letters, 2012). No measured shift was compared for Lu.", "limits": "There is no silicon channel, gate metal or fixed charge, and the layer was put at the interface by hand. The potentials have no explicit long-range electrostatics. PET-MAD's energies favour large dipoles more than r²SCAN's do, so it probably exaggerates differences between layers. The slab's free faces can set its gap. The melt's height is fixed by an assumed volume for each oxide, which the added thickness mostly repeats.", "note": "This is one small glass. Its step scatters from glass to glass by 0.6 to 1.2 V, depending on the layer, so only the mean of many is a prediction. A state's shares are of its weight inside VASP's PAW spheres, and another division would give other shares.", "zero_of_the_shifts": "The blank only adds HfO₂ to HfO₂, which should shift nothing, yet its vacuum step lies 0.26 ± 0.05 V from that of the stack with no layer, for an unknown cause. So the zero of these shifts is unsure by about that much, and those from the blank were mostly more negative than the measured ones.", "threshold_shift_of_all_cells_V": {"mean": -0.373, "standard_error": 0.072, "cells": 128, "mean_from_the_stack_with_no_layer": -0.108}, "r2SCAN": {"vacuum_step_hafnia_less_silica_eV": 0.195, "slab_gap_eV": 3.053, "highest_filled_state_shares": {"Si": 0.0, "O": 0.94, "Hf": 0.06, "Gd": 0.0, "Lu": 0.0}, "lowest_empty_state_shares": {"Si": 0.04, "O": 0.28, "Hf": 0.16, "Gd": 0.15, "Lu": 0.38}, "threshold_shift_V": -1.99, "largest_force_left_eV_per_angstrom": 0.468, "dopants": {"Gd": {"effective_coordination_number": 4.9, "oxygen_bond_angstrom": 2.287, "share_of_its_oxygens_on_Si": 0.5, "share_of_its_oxygens_on_Hf": 0.75}, "Lu": {"effective_coordination_number": 4.79, "oxygen_bond_angstrom": 2.163, "share_of_its_oxygens_on_Si": 0.28, "share_of_its_oxygens_on_Hf": 0.8}}, "Si_O_Si_bridges": 42, "oxygens_on_one_Si": 12, "O_O_bonds": 0}, "structure_from_the_learned_potentials": {"cell_angstrom": [10.5, 10.5, 29.0], "elements": "Si O O Si O O Si O O O O O O O O O O O Si Si O Si O O O O Si Si O O Si O O Si Si O Si O Si Si O O O O Si Si O O O O O O O Si Si O O O Si Si Si O O Si O O O Si O O O Si O O O O Hf O O O O Hf O O O O Hf O O O O O O Hf O Hf O O Hf O O O O Hf Hf Hf Hf Hf O Hf Hf Hf Hf O Hf Hf Hf O Hf O O O O Hf O Hf O O O O O O O O O O Hf O O Hf O Hf O O O Gd O O O Lu O O Lu O O Lu O O Lu Lu Gd Lu O O", "tags": "00100110100011011001000010011011101100100111100001101101110010010111010111121121111211222212122221221222112121112122112211122111221212221122211211111111111111111111", "positions_angstrom": [[9.808, 4.388, 5.976], [6.827, 3.411, 7.77], [8.976, 5.732, 11.728], [0.954, 9.727, 6.423], [6.502, 7.398, 5.427], [4.935, 6.647, 9.821], [3.028, 4.518, 9.18], [2.878, 5.903, 8.332], [8.548, 7.46, 9.781], [0.759, 0.532, 5.438], [5.803, 4.938, 5.979], [9.678, 7.114, 7.431], [5.109, 5.708, 12.449], [2.957, 2.155, 11.627], [9.866, 4.404, 7.591], [3.299, 8.485, 9.206], [8.873, 1.808, 11.7], [4.779, 7.23, 7.264], [6.358, 0.833, 6.411], [8.662, 0.299, 11.08], [8.28, 4.0, 5.582], [10.03, 7.358, 5.868], [0.396, 3.266, 5.483], [7.738, 0.859, 7.31], [6.414, 4.178, 10.342], [0.888, 8.255, 5.742], [6.811, 3.658, 6.173], [9.714, 6.68, 10.618], [2.234, 10.02, 11.134], [4.859, 0.7, 7.127], [0.094, 4.374, 8.989], [3.548, 7.723, 11.701], [4.751, 10.032, 10.936], [3.263, 0.778, 7.562], [5.862, 3.28, 9.127], [3.181, 5.022, 10.793], [3.914, 7.117, 8.607], [10.159, 9.804, 7.445], [5.793, 0.775, 11.114], [6.037, 6.415, 6.622], [4.265, 3.652, 8.589], [0.289, 3.283, 12.428], [5.811, 1.754, 9.807], [1.608, 3.77, 9.033], [4.256, 6.218, 11.225], [0.844, 1.93, 6.288], [7.196, 6.24, 7.781], [6.655, 10.052, 5.43], [10.175, 5.834, 5.301], [0.722, 1.468, 10.493], [0.178, 5.836, 9.655], [2.39, 1.992, 6.851], [0.23, 7.724, 11.317], [2.3, 1.11, 10.622], [7.415, 8.677, 5.824], [9.584, 9.92, 12.031], [9.661, 3.496, 9.961], [3.054, 0.983, 9.166], [9.21, 0.554, 7.957], [8.287, 7.394, 8.199], [10.211, 2.543, 11.119], [6.299, 2.237, 5.566], [8.869, 8.301, 5.18], [3.473, 9.096, 10.7], [10.222, 1.77, 7.488], [8.82, 7.865, 18.778], [7.144, 10.366, 11.209], [5.572, 6.436, 15.79], [7.6, 8.695, 7.467], [9.039, 0.324, 9.527], [2.43, 9.941, 7.091], [10.318, 8.628, 12.61], [6.147, 10.398, 20.145], [6.763, 6.062, 14.729], [6.284, 5.114, 20.116], [6.284, 8.949, 23.809], [10.082, 5.576, 13.627], [8.104, 5.526, 17.683], [2.786, 8.952, 23.811], [3.131, 3.59, 17.581], [9.283, 6.039, 15.405], [6.424, 1.148, 14.426], [2.909, 9.288, 15.386], [4.531, 6.546, 21.806], [2.701, 4.909, 20.197], [9.277, 7.677, 13.416], [4.529, 2.548, 23.382], [9.783, 6.51, 23.767], [1.033, 9.271, 21.997], [2.783, 3.697, 23.82], [7.526, 0.086, 17.946], [6.28, 1.256, 23.753], [5.523, 2.754, 18.259], [2.783, 10.386, 22.277], [1.025, 1.3, 21.797], [6.285, 10.387, 22.28], [4.529, 1.296, 21.797], [3.257, 3.237, 14.927], [9.784, 10.39, 22.283], [9.784, 8.954, 23.815], [6.151, 9.624, 14.649], [4.534, 9.269, 21.991], [8.033, 1.3, 21.801], [4.535, 7.802, 23.387], [1.097, 9.583, 19.403], [7.977, 9.478, 19.556], [1.03, 2.548, 23.387], [4.737, 9.227, 16.094], [6.278, 3.697, 23.81], [1.106, 5.847, 19.599], [7.843, 6.209, 19.625], [4.626, 3.108, 16.359], [8.036, 7.803, 23.388], [1.239, 0.04, 17.771], [6.281, 5.137, 22.286], [2.782, 5.138, 22.293], [7.848, 4.541, 15.928], [1.567, 6.035, 13.276], [1.034, 7.804, 23.392], [9.781, 1.258, 23.758], [6.439, 3.056, 15.235], [6.587, 7.902, 19.882], [1.015, 7.688, 18.801], [9.783, 5.14, 22.294], [8.036, 6.548, 21.805], [4.608, 8.407, 19.825], [9.787, 10.144, 20.136], [9.773, 8.699, 16.115], [8.034, 4.022, 22.0], [8.037, 9.271, 21.995], [8.345, 0.952, 14.399], [2.783, 6.509, 23.763], [9.717, 5.414, 20.129], [2.779, 1.255, 23.748], [1.032, 4.024, 22.005], [6.286, 6.507, 23.758], [9.712, 2.448, 14.336], [4.249, 7.131, 15.168], [4.528, 4.02, 21.995], [8.031, 2.551, 23.387], [9.78, 3.699, 23.819], [5.786, 0.814, 18.387], [0.766, 5.172, 17.745], [1.029, 6.551, 21.81], [8.482, 4.126, 13.751], [2.416, 3.791, 13.044], [2.915, 9.677, 20.172], [4.016, 6.877, 18.869], [1.011, 9.002, 13.608], [1.289, 3.425, 16.52], [0.748, 1.542, 15.177], [4.663, 9.6, 18.071], [2.702, 7.719, 13.785], [9.259, 3.165, 16.157], [5.752, 1.527, 12.569], [0.923, 10.044, 15.774], [5.1, 0.945, 16.201], [5.389, 5.084, 16.682], [4.462, 4.78, 19.048], [9.953, 6.889, 17.272], [7.954, 8.244, 15.079], [7.036, 4.794, 12.207], [0.639, 4.153, 14.65], [6.205, 7.743, 16.564]]}, "structure_after_r2SCAN": {"cell_angstrom": [10.5, 10.5, 29.0], "elements": "Si O O Si O O Si O O O O O O O O O O O Si Si O Si O O O O Si Si O O Si O O Si Si O Si O Si Si O O O O Si Si O O O O O O O Si Si O O O Si Si Si O O Si O O O Si O O O Si O O O O Hf O O O O Hf O O O O Hf O O O O O O Hf O Hf O O Hf O O O O Hf Hf Hf Hf Hf O Hf Hf Hf Hf O Hf Hf Hf O Hf O O O O Hf O Hf O O O O O O O O O O Hf O O Hf O Hf O O O Gd O O O Lu O O Lu O O Lu O O Lu Lu Gd Lu O O", "tags": "00100110100011011001000010011011101100100111100001101101110010010111010111121121111211222212122221221222112121112122112211122111221212221122211211111111111111111111", "positions_angstrom": [[9.808, 4.388, 5.976], [6.827, 3.411, 7.77], [8.937, 5.693, 11.702], [0.954, 9.727, 6.423], [6.502, 7.398, 5.427], [4.926, 6.628, 9.82], [3.012, 4.507, 9.159], [2.878, 5.903, 8.332], [8.538, 7.456, 9.778], [0.759, 0.532, 5.438], [5.803, 4.938, 5.979], [9.678, 7.114, 7.431], [5.031, 5.633, 12.439], [2.942, 2.137, 11.598], [9.866, 4.404, 7.591], [3.312, 8.491, 9.189], [8.872, 1.768, 11.69], [4.779, 7.23, 7.264], [6.358, 0.833, 6.411], [8.645, 0.268, 11.065], [8.28, 4.0, 5.582], [10.03, 7.358, 5.868], [0.396, 3.266, 5.483], [7.738, 0.859, 7.31], [6.392, 4.16, 10.378], [0.888, 8.255, 5.742], [6.811, 3.658, 6.173], [9.69, 6.65, 10.612], [2.214, 10.004, 11.11], [4.859, 0.7, 7.127], [0.082, 4.35, 8.988], [3.518, 7.697, 11.682], [4.736, 10.006, 10.932], [3.263, 0.778, 7.562], [5.862, 3.28, 9.14], [3.136, 5.014, 10.765], [3.914, 7.117, 8.607], [10.159, 9.804, 7.445], [5.773, 0.754, 11.086], [6.037, 6.415, 6.622], [4.265, 3.652, 8.589], [0.278, 3.281, 12.39], [5.794, 1.739, 9.782], [1.598, 3.754, 8.985], [4.222, 6.193, 11.211], [0.844, 1.93, 6.288], [7.196, 6.24, 7.781], [6.655, 10.052, 5.43], [10.175, 5.834, 5.301], [0.704, 1.449, 10.458], [0.159, 5.809, 9.651], [2.39, 1.992, 6.851], [0.226, 7.699, 11.275], [2.28, 1.092, 10.602], [7.415, 8.677, 5.824], [9.558, 9.87, 12.0], [9.64, 3.459, 9.934], [3.048, 0.972, 9.155], [9.21, 0.554, 7.957], [8.287, 7.394, 8.199], [10.195, 2.521, 11.102], [6.299, 2.237, 5.566], [8.869, 8.301, 5.18], [3.456, 9.08, 10.695], [10.222, 1.77, 7.488], [8.747, 7.68, 18.623], [7.123, 10.349, 11.168], [5.559, 6.325, 15.631], [7.6, 8.695, 7.467], [9.019, 0.308, 9.513], [2.43, 9.941, 7.091], [10.315, 8.59, 12.575], [6.122, 10.192, 20.005], [6.73, 5.922, 14.546], [6.282, 4.9, 19.976], [6.262, 8.696, 23.651], [10.052, 5.51, 13.597], [8.088, 5.346, 17.584], [2.764, 8.699, 23.653], [3.164, 3.499, 17.505], [9.216, 5.986, 15.337], [6.432, 1.058, 14.363], [2.92, 9.211, 15.3], [4.509, 6.293, 21.648], [2.662, 4.723, 20.06], [9.279, 7.622, 13.362], [4.507, 2.296, 23.224], [9.761, 6.257, 23.609], [1.011, 9.018, 21.839], [2.761, 3.444, 23.662], [7.494, -0.105, 17.814], [6.258, 1.003, 23.595], [5.528, 2.603, 18.142], [2.761, 10.133, 22.119], [1.003, 1.048, 21.64], [6.263, 10.134, 22.122], [4.507, 1.043, 21.639], [3.245, 3.147, 14.902], [9.762, 10.138, 22.125], [9.762, 8.701, 23.657], [6.147, 9.548, 14.532], [4.512, 9.016, 21.833], [8.011, 1.047, 21.643], [4.513, 7.55, 23.229], [1.08, 9.466, 19.299], [7.941, 9.275, 19.434], [1.008, 2.296, 23.229], [4.754, 9.122, 15.971], [6.256, 3.444, 23.652], [1.097, 5.727, 19.511], [7.816, 6.023, 19.516], [4.65, 2.986, 16.295], [8.014, 7.55, 23.23], [1.244, -0.044, 17.69], [6.259, 4.884, 22.128], [2.76, 4.885, 22.135], [7.813, 4.457, 15.861], [1.502, 6.026, 13.22], [1.012, 7.552, 23.234], [9.759, 1.005, 23.6], [6.441, 2.95, 15.154], [6.546, 7.706, 19.755], [0.948, 7.574, 18.734], [9.761, 4.887, 22.136], [8.014, 6.296, 21.647], [4.593, 8.249, 19.689], [9.744, 9.927, 19.992], [9.92, 8.56, 16.048], [8.012, 3.77, 21.842], [8.015, 9.018, 21.837], [8.352, 0.856, 14.367], [2.761, 6.257, 23.606], [9.711, 5.248, 19.977], [2.757, 1.002, 23.59], [1.01, 3.771, 21.847], [6.264, 6.254, 23.6], [9.7, 2.379, 14.324], [4.225, 7.03, 15.053], [4.506, 3.767, 21.837], [8.009, 2.298, 23.229], [9.758, 3.447, 23.662], [5.779, 0.658, 18.29], [0.786, 5.077, 17.626], [1.007, 6.298, 21.652], [8.49, 4.049, 13.695], [2.416, 3.77, 13.045], [2.904, 9.478, 20.031], [3.976, 6.72, 18.751], [1.015, 8.985, 13.55], [1.346, 3.358, 16.455], [0.75, 1.494, 15.122], [4.663, 9.456, 17.94], [2.661, 7.662, 13.756], [9.213, 3.085, 16.093], [5.742, 1.505, 12.537], [0.965, 9.997, 15.706], [5.121, 0.829, 16.111], [5.399, 4.974, 16.536], [4.429, 4.64, 18.975], [9.954, 6.739, 17.21], [8.013, 8.252, 15.065], [6.997, 4.786, 12.272], [0.619, 4.114, 14.626], [6.208, 7.625, 16.409]]}, "run_times": ["melt and quench of 2 cells with the learned potential PET-MAD, 64 runs (164 atoms): 4,223 to 5,994 s each on 4 vCPUs (AMD EPYC).", "r²SCAN relaxation in VASP, 128 runs (164 atoms): 2,207 to 19,687 s each on 16 vCPUs (AMD EPYC, Intel Xeon).", "HSE06 single point in VASP, 4 runs (164 atoms): 1,446 to 2,193 s each on 16 vCPUs (AMD EPYC)."]}